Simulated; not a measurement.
{"formula": "Cu2ZnSnSe4", "space_group": "I-42m", "property": "shifts of the vibrations at Γ with pressure", "method": {"name": "harmonic modes at Γ, from force constants by perturbation theory in r²SCAN, in cells with 2% less and more volume, with the shape and atoms relaxed", "program": "The DFT code, with our own scripts for the modes and their slopes", "known_error": "In our only test on a metal, Sb, the slope was nearly twice the measured one, while in 14 insulators without moments, half of 62 measured slopes, all under 10 cm⁻¹ per GPa, were met within 0.4."}, "notes": ["A Grüneisen parameter is −d ln ν/d ln V, and a slope is that times the frequency over the bulk modulus, both at zero pressure and 0 K.", "In our tests, two codes' Grüneisen parameters differed by up to 0.15 for lines above 170 cm⁻¹, and mostly by up to 0.4 for those from 90 to 150, and none under 90 was compared. For a line near 90 cm⁻¹ that pressure softens fast, they were −5.9 and −4.4.", "In our tests on 20 non-magnetic metals in r²SCAN, 1.5 times the k-points along each axis changed the highest line's Grüneisen parameter by 3% or less in 18, and by 10 and 14% in the other two.", "The k-points can move a metal's low modes far: in our tests a denser mesh raised one by half in one metal, and made a large imaginary one real in another.", "The values leave out spin–orbit coupling.", "The remaining notes are on the crystal's structure and ground state.", "r²SCAN puts Cu's and Ag's filled d levels too high, so such a compound's gap is typically 0.6 to 1.1 eV too narrow, and can close."], "caution": "Some of these results are doubtful; see the notes after them.", "values": {"highest_mode_slope_cm-1_per_GPa": 4.5, "highest_mode_gruneisen_parameter": 1.28, "least_gruneisen_parameter_of_modes_from_50_cm-1": -1.8, "modes": [{"frequency_cm-1": 59, "symmetry": "E", "allowed_in": "Raman and infrared", "gruneisen_parameter": -1.8, "slope_cm-1_per_GPa": -1.6, "kinetic_energy_and_motion": "Se 36%, Cu 34%, Sn 16%"}, {"frequency_cm-1": 67, "symmetry": "B1", "allowed_in": "Raman", "gruneisen_parameter": 0.0, "slope_cm-1_per_GPa": 0.0, "kinetic_energy_and_motion": "Cu 75%, Se 25%"}, {"frequency_cm-1": 80, "symmetry": "B2", "allowed_in": "Raman and infrared", "gruneisen_parameter": -0.2, "slope_cm-1_per_GPa": -0.2, "kinetic_energy_and_motion": "Sn 34%, Zn 34%, Se 31%"}, {"frequency_cm-1": 86, "symmetry": "E", "allowed_in": "Raman and infrared", "gruneisen_parameter": -0.2, "slope_cm-1_per_GPa": -0.2, "kinetic_energy_and_motion": "Se 35%, Cu 34%, Sn 16%"}, {"frequency_cm-1": 145, "symmetry": "B2", "allowed_in": "Raman and infrared", "gruneisen_parameter": 2.2, "slope_cm-1_per_GPa": 5.0, "kinetic_energy_and_motion": "Cu 79%; stretches Cu–Se"}, {"frequency_cm-1": 150, "symmetry": "E", "allowed_in": "Raman and infrared", "gruneisen_parameter": 2.0, "slope_cm-1_per_GPa": 4.7, "kinetic_energy_and_motion": "Cu 59%, Zn 26%; stretches Cu–Se"}, {"frequency_cm-1": 173, "symmetry": "A2", "allowed_in": "neither Raman nor infrared", "gruneisen_parameter": 1.74, "slope_cm-1_per_GPa": 4.7, "kinetic_energy_and_motion": "Se 100%; stretches Cu–Se"}, {"frequency_cm-1": 176, "symmetry": "A1", "allowed_in": "Raman", "gruneisen_parameter": 1.43, "slope_cm-1_per_GPa": 3.9, "kinetic_energy_and_motion": "Se 100%"}, {"frequency_cm-1": 180, "symmetry": "E", "allowed_in": "Raman and infrared", "gruneisen_parameter": 2.57, "slope_cm-1_per_GPa": 7.2, "kinetic_energy_and_motion": "Se 50%, Cu 41%; stretches Cu–Se"}, {"frequency_cm-1": 187, "symmetry": "A1", "allowed_in": "Raman", "gruneisen_parameter": 1.49, "slope_cm-1_per_GPa": 4.3, "kinetic_energy_and_motion": "Se 100%"}, {"frequency_cm-1": 194, "symmetry": "E", "allowed_in": "Raman and infrared", "gruneisen_parameter": 2.44, "slope_cm-1_per_GPa": 7.4, "kinetic_energy_and_motion": "Se 63%, Zn 26%; stretches Zn–Se"}, {"frequency_cm-1": 201, "symmetry": "B1", "allowed_in": "Raman", "gruneisen_parameter": 2.2, "slope_cm-1_per_GPa": 6.9, "kinetic_energy_and_motion": "Se 75%, Cu 25%; stretches Cu–Se"}, {"frequency_cm-1": 216, "symmetry": "E", "allowed_in": "Raman and infrared", "gruneisen_parameter": 1.44, "slope_cm-1_per_GPa": 4.8, "kinetic_energy_and_motion": "Se 60%, Sn 39%"}, {"frequency_cm-1": 217, "symmetry": "B2", "allowed_in": "Raman and infrared", "gruneisen_parameter": 1.93, "slope_cm-1_per_GPa": 6.5, "kinetic_energy_and_motion": "Se 49%, Zn 49%; stretches Zn–Se"}, {"frequency_cm-1": 228, "symmetry": "B2", "allowed_in": "Raman and infrared", "gruneisen_parameter": 1.28, "slope_cm-1_per_GPa": 4.5, "kinetic_energy_and_motion": "Se 57%, Sn 42%"}], "bulk_modulus_GPa": 64, "percent_change_of_axes_for_1_percent_of_volume": {"a": 0.34, "c": 0.33}}, "structure": {"cell": {"a": 5.69, "c": 11.417}, "sites": [["Cu", "4d", 0, 0.5, 0.25], ["Zn", "2a", 0, 0, 0], ["Sn", "2b", 0, 0, 0.5], ["Se", "8i", 0.2411, 0.2411, 0.1342]], "relaxed_in": "r²SCAN", "starting_structure": "a calculated one from the Materials Project"}, "ground_state": {"method": "r²SCAN", "program": "dft", "energy_above_hull_meV_per_atom": 9, "magnetic_order": "none"}, "notes_on_the_results": {"notes": ["If it's really a metal, free electrons largely hide the infrared lines.", "A separate calculation of its harmonic spectrum, by frozen waves, found no imaginary mode at its own wavevectors."]}, "run_times": {"this_property": ["r²SCAN relaxation in a fixed cell, 5 runs (8 atoms, 432 k-points): from 12 s (2 steps) to 15 s (3 steps) on 16 vCPUs (AMD EPYC), summing to 67 s.", "r²SCAN DFPT Γ-point phonons with their ground state, 3 runs (8 atoms, 432 k-points): 14 to 18 min each on 16 vCPUs (AMD EPYC), summing to 47 min.", "Together these used 13 vCPU-hours."]}}